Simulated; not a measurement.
{"film": "amorphous InGaZnO₄ (cooled at 270 K/ps)", "defect": "one added H", "series": "Added H atoms in amorphous InGaZnO₄ (cooled at 270 K/ps), from site to site", "method": "Plane-wave PAW DFT in our DFT code, at the one k-point (¼, ¼, ¼) and at the film's own fixed lattice. r²SCAN found the structures, with the middle of a smooth cutoff at 330 eV in the searches and then at 540 eV. HSE06, DD-PBE0 and HISS are single points at those structures, at 510 eV. DD-PBE0 has 1/ε∞ = 0.279 of exact exchange, by the film's calculated ε∞, and HISS is a double range-separated hybrid. An even number of electrons was relaxed without spin, and then tested for a lower magnetic state in r²SCAN, but in the hybrids only at saddles with a narrow gap. \"HSE06, relaxed\" is no single point, but has each structure converged again in HSE06. At each charge DFT relaxed starting structures about the site, and for a full shell that stayed there a learned potential proposed more. The lowest form at the site was taken, which needn't be the lowest in the cell. Where hops were searched, it then settled, step by step, into any lower minimum that it reaches with its electrons kept, either over less than 0.2 eV or, if that minimum is no hop away, by a way no higher than its lowest hop. Values are for the settled form unless they say otherwise. H was searched throughout one sphere, of radius 3.5 Å about an O, so its forms lie at different places. At +1 it's a hydroxyl. At −1 it was searched as H⁻ on metal, and separately as a hydroxyl beside two electrons that metals trap within 4.2 Å of the H, and a level takes the lower of those in each method unless it says otherwise. That second search mostly began by drawing two metals together as the O between them made way. It had no learned potential, hops or settling, so how fast its form arises is unknown, and charge 0 wasn't started from it. A hop moves an O or H by over 1.5 Å to another site, or changes what an H is bonded to. It keeps any trapped electrons at every minimum and saddle on its way, and in r²SCAN has a barrier back of at least 0.15 eV. Its barrier is r²SCAN's highest saddle over the start, with no zero-point energy or correction for images. Where it has several, those within 0.1 eV of that one were tested too, and some lower ones, as where its prefactor is large. Its rate adds the waiting time over any of them that lengthens the wait by a quarter or more in some method. An untested one may still be the slowest. A rate is along that one way, and counts no time in any minimum but the start. A hop's end may fall further. A single hop may be undone, so these aren't the activation energies of diffusion. Climbing-image nudged elastic bands (NEBs) ran towards the likeliest neighbouring minima. A saddle was sought at each hump, and any that converged was relaxed down both sides, until saddles, or NEBs with no hump, joined the two ends, or a few rounds had run. The lowest hops found are given, with each sort of end in turn. Rates are from harmonic transition-state theory with quantum modes and no thermal expansion, times Skodje and Truhlar's tunnelling factor for a parabolic barrier. A prefactor is one saddle's rate divided by exp(−barrier/kT), so it includes the zero-point energy, which the barrier leaves out. Every method's rate has r²SCAN's prefactor, in which any other mode within 15 cm⁻¹ of zero counts as 15. The modes are the whole cell's, at the lower cutoff. Structures and charges are r²SCAN's. In, Ga and Zn count as bonded to O within 2.65, 2.35 and 2.5 Å, and to H within 2.45, 2.2 and 2.25. A bond to O is broken or made if it passes that by 0.15 Å on both sides. Coordinates are in Å from the O, the vacant site, the H or the middle of two H.", "film's_making": "The film is modelled by 8 cubic, periodic and stoichiometric cells of 168 atoms, with no surface and no hydrogen of their own. A learned potential cooled each from a melt, at 270 K/ps from 1,900 to 700 K, at no pressure. r²SCAN relaxed the cells to zero pressure, though a cube keeps a shear stress of about 1 GPa, and aged them: it put a vacancy (neutral, and +2) or a proton at each O, or a hydride beside each metal atom, relaxed, undid that and relaxed again, and kept any form that was over 0.04 eV lower with no O–O or metal–metal bond. A wider search can still find lower ones. A sputtered or ALD film isn't made so, and its structure may differ.", "known_errors": "At 34 sites r²SCAN's search was repeated with twice the effort and another seed. Of their 50 lowest barriers, 37 stayed within 0.05 eV. The rest moved by a median of 24%, and three several-fold, mostly as the defect began in another form. At the full cutoff and with opposite finite differences, 12 hops' r²SCAN prefactors moved by 0.08 of a decade (root mean square; 20%), but the harmonic approximation itself wasn't tested. Converged again in cells eight times as large, in r²SCAN at the lower cutoff, 61 barriers moved by 0.10 eV (root mean square; 12% of their mean), and most where the defect rearranges the film widely. Nine more had saddles whose filled level lay over r²SCAN's conduction edge or within 0.3 eV of it, and at least four of those ionised. Even with their electrons kept at the defect, the nine fell by 25% on average (17% in HSE06 at those structures), and two by over 75%. At the same structures, 31 r²SCAN barriers differed in VASP by 0.05 eV (root mean square; 6%). Against the RPA at the same structures, 36 barriers of defects with H were on average 12% lower in r²SCAN, and 7 to 8% in HSE06 and DD-PBE0, while HISS's scattered by 12%. For 24 of bare vacancies, the root mean square difference was 5% in HSE06 and DD-PBE0, 10% in r²SCAN and 14% in HISS. ", "lab_check": "We found no measurement of single hops in a film, or of H⁻'s, so only H⁺'s long-range diffusion was tested. For H⁺ in crystalline In₂O₃, HSE06's diffusivity at 450 °C was 6 times the measured one, within our bar of 30 times, but its activation energy was 44% (0.21 eV) too high, which misses our bar of 25%. In amorphous InGaZnO₄, HSE06's diffusivity (a geometric mean of eight cells) was off from four measured ones by a factor of 12 (from the logarithms' root mean square), within the bar of 30, being about 12 times too low at 100 °C and 19 times too high at 400. Its activation energy was 54% (0.44 eV) over the slope through those four, which misses the bar of 25%, and the other methods' were 46 to 68% over. The search was widened after the first comparison, in which HSE06 had a factor of 14 and 61%. The four are from one study, by way of a later paper's figure, of films rich in H whose ratio we took to be 1:1:1, and don't lie on one line: deuterium's slope up to 200 °C is 0.89 eV, and H's from 300 °C is 1.29. In crystalline ZnO, where we set no bar as measured slopes disagree, HSE06's diffusivity at 300 °C was about 85 times two measured ones, which traps may lower. Models of films' anneals and transistors' drift that were built on like calculations have missed their tests against measurements.", "cell": {"atoms": "In24 Ga24 Zn24 O96", "side_Å": 12.91, "film's_density_g/cm³": 5.75}, "site": "cell 6, site 136, an O that was chosen at random, apart from its cell's others", "charges": [{"charge": "+1", "start": {"hydrogen_is": "a hydroxyl", "hydrogen": [{"nearest_O_Å": 0.989, "next_O_Å": 1.73, "between_those_O_Å": 2.68, "nearest_O's_metals": "Ga at 1.92 Å (4 O), Zn at 2.17 Å (4 O), In at 2.19 Å (6 O)", "Bader_charge_e": 0.61}]}, "search": "16 relaxations at neighbouring places, 49 NEBs and 63 saddles, after pooling with another search in this cell", "hops": [{"hop": "the proton moves to another O", "saddles_on_the_way": 1, "at_the_highest": "a rearrangement on the way", "H_moves_Å": [3.32], "film's_change": {"furthest_move": "O by 0.70 Å", "move_over_0.5_Å": "1 O", "bonds_broken": "1 In–O", "bonds_made": "1 In–O"}, "saddle": {"its_unstable_mode_moves_most": "H", "hydrogen": [{"nearest_O_Å": 0.978, "next_O_Å": 2.13, "between_those_O_Å": 2.76, "nearest_O's_metals": "Ga at 1.91 Å (4 O), In at 2.16 Å (6 O)", "Bader_charge_e": 0.58}], "atoms_within_3.5_Å_of_the_moving_H_xyz": "H 0.00 0.00 0.00; O -0.41 -0.86 0.20; O 1.37 0.87 1.38; Ga -2.09 -0.17 0.78; In 1.24 -1.35 1.49; O -1.32 1.02 1.96; Zn -1.14 0.15 -2.40; O -2.56 0.29 -0.93; O 2.28 0.27 -1.61; O -0.29 1.84 -2.24; O -0.18 -1.52 -2.74; O 2.03 -2.44 -0.24; Zn 0.24 0.98 3.18; Zn 1.04 2.96 1.23; In 2.04 -1.69 -2.15; In 3.30 0.85 0.56", "imaginary_wavenumber_cm⁻¹": 53}, "end": {"hydrogen_is": "a hydroxyl", "hydrogen": [{"nearest_O_Å": 1.037, "next_O_Å": 1.5, "between_those_O_Å": 2.45, "nearest_O's_metals": "Ga at 1.88 Å (4 O), Ga at 1.95 Å (4 O), Zn at 2.26 Å (5 O)", "Bader_charge_e": 0.63}]}, "barrier_eV": {"r²SCAN": 0.61, "HSE06": 0.67, "DD-PBE0": 0.68, "HISS": 0.76, "HSE06, relaxed": 0.67}, "barrier's_range_across_methods": {"eV": 0.15, "percent_of_their_mean": 22}, "repeats": [{"method": "r²SCAN in VASP 6.6.1, with its usual PAW potentials (In_d, Ga_d, Zn, O and H), at 600 eV and at the same k-point and structures. Where a filled level lies within 0.5 eV of the conduction edge, the lower of a singlet and a triplet is taken. A charged cell's PBEsol start warns of BRMIX, as it begins from neutral atoms.", "barrier_eV": 0.6}], "zero-point_change_eV": -0.03, "rates": {"100 °C": {"prefactor_THz": 7.7, "log10_of_the_rate_per_second": {"r²SCAN": 4.7, "HSE06": 3.9, "DD-PBE0": 3.7, "HISS": 2.7, "HSE06, relaxed": 3.8}, "range_in_decades": 2.0, "H's_rate_over_D's": 1.0}, "250 °C": {"prefactor_THz": 7.4, "log10_of_the_rate_per_second": {"r²SCAN": 7.0, "HSE06": 6.5, "DD-PBE0": 6.3, "HISS": 5.6, "HSE06, relaxed": 6.4}, "range_in_decades": 1.4, "H's_rate_over_D's": 1.0}, "400 °C": {"prefactor_THz": 7.4, "log10_of_the_rate_per_second": {"r²SCAN": 8.3, "HSE06": 7.9, "DD-PBE0": 7.8, "HISS": 7.2, "HSE06, relaxed": 7.8}, "range_in_decades": 1.1, "H's_rate_over_D's": 1.0}}}, {"hop": "the proton moves to another O", "saddles_on_the_way": 4, "H_moves_Å": [3.49], "film's_change": {"furthest_move": "Zn by 1.02 Å", "move_over_0.5_Å": "1 Zn and 1 O", "bonds_broken": "1 Zn–O", "bonds_made": "3 Zn–O"}, "saddle": {"its_unstable_mode_moves_most": "H", "hydrogen": [{"nearest_O_Å": 1.174, "next_O_Å": 1.26, "between_those_O_Å": 2.38, "nearest_O's_metals": "Ga at 1.85 Å (4 O), Zn at 2.05 Å (4 O), In at 2.36 Å (6 O)", "Bader_charge_e": 0.62}], "atoms_within_3.5_Å_of_the_moving_H_xyz": "H 0.00 0.00 0.00; O 0.13 -0.05 -1.17; O -0.26 0.56 1.10; Zn -0.43 1.85 -0.63; Ga -1.40 -1.06 -1.46; O 2.36 -0.73 0.65; In 1.48 0.37 2.25; O -2.12 -1.72 0.15; In 2.47 -0.17 -1.40; Ga -1.81 1.37 1.74; O -2.28 1.98 0.07; O 0.53 -3.10 -0.08; O 0.48 -1.49 2.83; O 2.63 1.85 -0.90; O -2.92 -0.06 -1.70; In -0.92 -2.94 1.44; Ga 2.30 -2.50 0.18", "imaginary_wavenumber_cm⁻¹": 739}, "end": {"hydrogen_is": "a hydroxyl", "hydrogen": [{"nearest_O_Å": 0.994, "next_O_Å": 1.84, "between_those_O_Å": 2.81, "nearest_O's_metals": "Ga at 1.87 Å (4 O), Zn at 2.25 Å (5 O), In at 2.45 Å (6 O)", "Bader_charge_e": 0.61}]}, "end_over_the_start_eV": {"r²SCAN": 0.55, "DD-PBE0": 0.5, "HISS": 0.46}, "barrier_eV": {"r²SCAN": 0.71, "HSE06": 0.66, "HISS": 0.58, "HSE06, relaxed": 0.68}, "barrier's_range_across_methods": {"eV": 0.14, "percent_of_their_mean": 21}, "zero-point_change_eV": -0.07, "other_saddles_that_slow_it": [{"over_r²SCAN's_highest_eV": {"r²SCAN": -0.02, "HSE06": 0.04, "DD-PBE0": 0.05, "HISS": 0.12}, "imaginary_wavenumber_cm⁻¹": 193, "zero-point_change_eV": -0.01, "prefactor_THz": {"100 °C": 7.0, "250 °C": 7.3, "400 °C": 7.6}}, {"over_r²SCAN's_highest_eV": {"r²SCAN": -0.02, "HSE06": 0.01, "DD-PBE0": 0.01, "HISS": 0.03}, "imaginary_wavenumber_cm⁻¹": 65, "zero-point_change_eV": 0.02, "prefactor_THz": {"100 °C": 1.2, "250 °C": 1.4, "400 °C": 1.4}}, {"over_r²SCAN's_highest_eV": {"r²SCAN": -0.11, "HSE06": -0.07, "DD-PBE0": -0.06, "HISS": -0.03}, "imaginary_wavenumber_cm⁻¹": 90, "zero-point_change_eV": -0.01, "prefactor_THz": {"100 °C": 13.0, "250 °C": 14.0, "400 °C": 15.0}}], "rates": {"100 °C": {"prefactor_THz": 30.0, "log10_of_the_rate_per_second": {"r²SCAN": 2.6, "HSE06": 2.8, "DD-PBE0": 3.0, "HISS": 3.3, "HSE06, relaxed": 2.6}, "range_in_decades": 0.7, "H's_rate_over_D's": 1.2}, "250 °C": {"prefactor_THz": 14.0, "log10_of_the_rate_per_second": {"r²SCAN": 5.3, "HSE06": 5.5, "DD-PBE0": 5.6, "HISS": 5.9, "HSE06, relaxed": 5.3}, "range_in_decades": 0.6, "H's_rate_over_D's": 1.2}, "400 °C": {"prefactor_THz": 9.0, "log10_of_the_rate_per_second": {"r²SCAN": 6.8, "HSE06": 7.0, "DD-PBE0": 7.0, "HISS": 7.3, "HSE06, relaxed": 6.8}, "range_in_decades": 0.5, "H's_rate_over_D's": 1.2}}, "notes": ["Its rates, and H's over D's (in r²SCAN), count the other saddles given too, while the barrier and the prefactor beside them are those of r²SCAN's highest alone. A height over it is from single points at both saddles, as the search left them, with spin tested only at a narrow gap. Relaxed HSE06 takes HSE06's."]}, {"hop": "the proton moves to another O", "saddles_on_the_way": 1, "H_moves_Å": [0.82], "film's_change": {"furthest_move": "O by 0.96 Å", "move_over_0.5_Å": "1 O and 1 Ga", "bonds_broken": "1 Ga–O and 2 Zn–O", "bonds_made": "1 Ga–O"}, "saddle": {"its_unstable_mode_moves_most": "O", "hydrogen": [{"nearest_O_Å": 1.005, "next_O_Å": 1.64, "between_those_O_Å": 2.63, "nearest_O's_metals": "Ga at 1.93 Å (5 O), In at 2.19 Å (6 O)", "Bader_charge_e": 0.62}], "moving_O's_metals": "Zn at 1.93 Å (4 O), Ga at 1.95 Å (5 O), Zn at 2.16 Å (4 O)", "atoms_within_3.5_Å_of_the_moving_O_xyz": "O 0.00 0.00 0.00; Zn -1.78 0.75 -0.01; Ga 1.87 -0.51 0.19; Zn 0.88 1.67 -1.06; Ga -0.27 -1.81 1.77; O 1.30 -0.99 2.15; O 1.88 -1.36 -1.55; O 2.50 1.27 -0.03; O -1.69 1.93 1.65; O 0.48 1.22 -2.90; Zn 0.84 -0.64 -3.01; O -0.55 -2.98 -1.03; O -1.85 -1.24 2.40; O -2.09 2.23 -1.26", "imaginary_wavenumber_cm⁻¹": 148}, "end": {"hydrogen_is": "a hydroxyl", "hydrogen": [{"nearest_O_Å": 0.999, "next_O_Å": 1.68, "between_those_O_Å": 2.65, "nearest_O's_metals": "Ga at 1.94 Å (5 O), In at 2.14 Å (6 O)", "Bader_charge_e": 0.62}]}, "end_over_the_start_eV": {"r²SCAN": 0.26, "HSE06": 0.22, "DD-PBE0": 0.21, "HISS": 0.15, "HSE06, relaxed": 0.24}, "barrier_eV": {"r²SCAN": 0.76, "HSE06": 0.79, "DD-PBE0": 0.81, "HISS": 0.86, "HSE06, relaxed": 0.81}, "barrier's_range_across_methods": {"eV": 0.1, "percent_of_their_mean": 12}, "zero-point_change_eV": -0.05, "rates": {"100 °C": {"prefactor_THz": 42.0, "log10_of_the_rate_per_second": {"r²SCAN": 3.3, "HSE06": 2.9, "DD-PBE0": 2.7, "HISS": 2.0, "HSE06, relaxed": 2.7}, "range_in_decades": 1.3, "H's_rate_over_D's": 1.1}, "250 °C": {"prefactor_THz": 34.0, "log10_of_the_rate_per_second": {"r²SCAN": 6.2, "HSE06": 5.9, "DD-PBE0": 5.7, "HISS": 5.2, "HSE06, relaxed": 5.8}, "range_in_decades": 1.0, "H's_rate_over_D's": 1.1}, "400 °C": {"prefactor_THz": 31.0, "log10_of_the_rate_per_second": {"r²SCAN": 7.8, "HSE06": 7.6, "DD-PBE0": 7.4, "HISS": 7.1, "HSE06, relaxed": 7.5}, "range_in_decades": 0.7, "H's_rate_over_D's": 1.1}}}, {"hop": "the proton moves to another O", "saddles_on_the_way": 1, "H_moves_Å": [1.82], "film's_change": {"furthest_move": "O by 0.30 Å"}, "saddle": {"its_unstable_mode_moves_most": "H", "hydrogen": [{"nearest_O_Å": 1.222, "next_O_Å": 1.24, "between_those_O_Å": 2.37, "nearest_O's_metals": "Ga at 1.92 Å (4 O), Zn at 2.05 Å (4 O), In at 2.16 Å (6 O)", "Bader_charge_e": 0.62}], "atoms_within_3.5_Å_of_the_moving_H_xyz": "H 0.00 0.00 0.00; O -0.80 0.83 0.40; O 1.15 -0.44 -0.06; In 0.78 0.75 1.87; Zn -1.00 1.95 -1.30; O -0.20 -1.12 2.31; O -0.54 0.43 -2.53; Ga 1.51 -2.24 -0.41; In 1.82 0.11 -2.04; O -0.22 -2.89 -0.65; O -2.68 -1.28 -0.47; Ga -2.02 -0.66 -2.15; Ga -2.41 1.59 1.10; O 1.95 2.10 -1.41; In -1.65 -2.64 0.86; O 1.05 2.88 1.68", "imaginary_wavenumber_cm⁻¹": 1060}, "end": {"hydrogen_is": "a hydroxyl", "hydrogen": [{"nearest_O_Å": 0.991, "next_O_Å": 1.79, "between_those_O_Å": 2.61, "nearest_O's_metals": "Ga at 1.92 Å (4 O), In at 2.19 Å (6 O), In at 2.39 Å (6 O)", "Bader_charge_e": 0.61}]}, "end_over_the_start_eV": {"r²SCAN": 0.59, "HSE06": 0.63, "DD-PBE0": 0.64, "HISS": 0.68, "HSE06, relaxed": 0.64}, "barrier_eV": {"r²SCAN": 0.81, "HSE06": 0.85, "DD-PBE0": 0.87, "HISS": 0.94, "HSE06, relaxed": 0.87}, "barrier's_range_across_methods": {"eV": 0.12, "percent_of_their_mean": 14}, "zero-point_change_eV": -0.13, "rates": {"100 °C": {"prefactor_THz": 280.0, "log10_of_the_rate_per_second": {"r²SCAN": 3.5, "HSE06": 2.9, "DD-PBE0": 2.7, "HISS": 1.8, "HSE06, relaxed": 2.8}, "range_in_decades": 1.7, "H's_rate_over_D's": 4.5}, "250 °C": {"prefactor_THz": 79.0, "log10_of_the_rate_per_second": {"r²SCAN": 6.1, "HSE06": 5.7, "DD-PBE0": 5.5, "HISS": 4.9, "HSE06, relaxed": 5.6}, "range_in_decades": 1.2, "H's_rate_over_D's": 2.9}, "400 °C": {"prefactor_THz": 41.0, "log10_of_the_rate_per_second": {"r²SCAN": 7.5, "HSE06": 7.2, "DD-PBE0": 7.1, "HISS": 6.6, "HSE06, relaxed": 7.1}, "range_in_decades": 0.9, "H's_rate_over_D's": 2.3}}}]}, {"charge": "−1", "start": {"hydrogen_is": "H on metal", "hydrogen": [{"nearest_O_Å": 2.276, "its_metals": "Ga at 1.67 Å (4 O), Ga at 1.81 Å (4 O)", "Bader_charge_e": -0.48}]}, "search": "22 relaxations at neighbouring places, 15 NEBs and 24 saddles", "ionising": "It can give electrons to the conduction band, as it becomes a hydroxyl. In r²SCAN the lowest such way found has its top 1.17 eV over the start. That is only an upper bound, and has no rate, since the band lies well over its true edge at this k-point.", "hops": [{"hop": "H moves among the metals", "saddles_on_the_way": 3, "H_moves_Å": [3.06], "film's_change": {"furthest_move": "Ga by 1.73 Å", "move_over_0.5_Å": "3 Ga, 1 In, 4 O and 1 Zn", "bonds_broken": "1 In–O and 2 Ga–O", "bonds_made": "1 In–O, 3 Ga–O and 1 Zn–O"}, "saddle": {"its_unstable_mode_moves_most": "H", "hydrogen": [{"nearest_O_Å": 2.168, "its_metals": "Ga at 1.56 Å (4 O)", "Bader_charge_e": -0.41}], "atoms_within_3.5_Å_of_the_moving_H_xyz": "H 0.00 0.00 0.00; Ga -1.36 -0.48 -0.59; O 1.49 -0.57 1.47; O -0.62 1.16 -2.07; Ga 2.00 -1.73 0.20; O -1.74 -1.92 0.59; In -0.27 -1.52 2.24; O -2.68 0.72 0.16; O 0.79 -2.68 -0.76; In -1.63 2.42 -0.78; O -1.70 -1.17 -2.26; Ga 1.06 1.67 -2.51; O -1.35 -0.03 3.06; O 1.74 2.66 -1.10; Zn 2.82 0.75 1.89", "imaginary_wavenumber_cm⁻¹": 39}, "end": {"hydrogen_is": "H on metal", "hydrogen": [{"nearest_O_Å": 2.611, "its_metals": "Ga at 1.62 Å (3 O), In at 1.97 Å (4 O)", "Bader_charge_e": -0.43}]}, "barrier_eV": {"r²SCAN": 0.71, "HSE06": 0.75, "DD-PBE0": 0.74, "HISS": 0.71, "HSE06, relaxed": 0.71}, "barrier's_range_across_methods": {"eV": 0.04, "percent_of_their_mean": 6}, "repeats": [{"method": "r²SCAN in VASP 6.6.1, with its usual PAW potentials (In_d, Ga_d, Zn, O and H), at 600 eV and at the same k-point and structures. Where a filled level lies within 0.5 eV of the conduction edge, the lower of a singlet and a triplet is taken. A charged cell's PBEsol start warns of BRMIX, as it begins from neutral atoms.", "barrier_eV": 0.75}], "zero-point_change_eV": 0.0, "other_saddles_that_slow_it": [{"over_r²SCAN's_highest_eV": {"r²SCAN": -0.15, "HSE06": -0.11, "DD-PBE0": -0.1, "HISS": -0.08}, "imaginary_wavenumber_cm⁻¹": 125, "zero-point_change_eV": -0.02, "prefactor_THz": {"100 °C": 19.0, "250 °C": 17.0, "400 °C": 16.0}}, {"over_r²SCAN's_highest_eV": {"r²SCAN": -0.15, "HSE06": -0.15, "DD-PBE0": -0.13, "HISS": -0.11}, "imaginary_wavenumber_cm⁻¹": 108, "zero-point_change_eV": -0.02, "prefactor_THz": {"100 °C": 36.0, "250 °C": 35.0, "400 °C": 35.0}}], "rates": {"100 °C": {"prefactor_THz": 70.0, "log10_of_the_rate_per_second": {"r²SCAN": 4.2, "HSE06": 3.6, "DD-PBE0": 3.8, "HISS": 4.1, "HSE06, relaxed": 4.2}, "range_in_decades": 0.6, "H's_rate_over_D's": 1.1}, "250 °C": {"prefactor_THz": 76.0, "log10_of_the_rate_per_second": {"r²SCAN": 6.9, "HSE06": 6.5, "DD-PBE0": 6.6, "HISS": 6.7, "HSE06, relaxed": 6.9}, "range_in_decades": 0.5, "H's_rate_over_D's": 1.0}, "400 °C": {"prefactor_THz": 80.0, "log10_of_the_rate_per_second": {"r²SCAN": 8.4, "HSE06": 8.0, "DD-PBE0": 8.1, "HISS": 8.2, "HSE06, relaxed": 8.3}, "range_in_decades": 0.4, "H's_rate_over_D's": 1.0}}, "notes": ["Its rates, and H's over D's (in r²SCAN), count the other saddles given too, while the barrier and the prefactor beside them are those of r²SCAN's highest alone. A height over it is from single points at both saddles, as the search left them, with spin tested only at a narrow gap. Relaxed HSE06 takes HSE06's."]}, {"hop": "H moves among the metals", "saddles_on_the_way": 3, "H_moves_Å": [3.57], "film's_change": {"furthest_move": "O by 1.09 Å", "move_over_0.5_Å": "2 O, 1 Ga, 1 In and 1 Zn", "bonds_broken": "1 Ga–O and 1 Zn–O", "bonds_made": "1 In–O and 1 Ga–O"}, "saddle": {"its_unstable_mode_moves_most": "H", "hydrogen": [{"nearest_O_Å": 2.265, "its_metals": "Ga at 1.66 Å (4 O), In at 2.33 Å (5 O)", "Bader_charge_e": -0.44}], "atoms_within_3.5_Å_of_the_moving_H_xyz": "H 0.00 0.00 0.00; Ga 1.63 0.09 0.33; O 0.65 -0.59 2.09; O -1.41 -0.57 -1.74; O 1.52 1.04 -1.40; In -0.82 0.93 1.98; Ga -0.15 -2.12 -1.32; O -0.90 -2.45 0.38; Ga 0.11 0.53 -2.59; Zn -2.30 1.16 -0.99; Ga -0.69 -1.89 2.12; O -2.38 1.60 0.87; O 0.23 2.88 1.09; O -1.02 2.09 -2.04; O 0.80 -1.28 -2.82; O 2.58 1.25 1.43; O 3.15 -0.81 -0.34; Zn -0.14 3.33 -0.80", "imaginary_wavenumber_cm⁻¹": 352}, "end": {"hydrogen_is": "H on metal", "hydrogen": [{"nearest_O_Å": 2.383, "its_metals": "Zn at 1.77 Å (4 O), In at 1.82 Å (5 O)", "Bader_charge_e": -0.42}]}, "end_over_the_start_eV": {"r²SCAN": 0.43, "HSE06": 0.47, "DD-PBE0": 0.46, "HISS": 0.47, "HSE06, relaxed": 0.46}, "barrier_eV": {"r²SCAN": 1.06, "HSE06": 1.11, "DD-PBE0": 1.13, "HISS": 1.24, "HSE06, relaxed": 1.11}, "barrier's_range_across_methods": {"eV": 0.19, "percent_of_their_mean": 17}, "zero-point_change_eV": -0.06, "rates": {"100 °C": {"prefactor_THz": 190.0, "log10_of_the_rate_per_second": {"r²SCAN": 0.0, "HSE06": -0.8, "DD-PBE0": -1.0, "HISS": -2.5, "HSE06, relaxed": -0.7}, "range_in_decades": 2.5, "H's_rate_over_D's": 1.6}, "250 °C": {"prefactor_THz": 140.0, "log10_of_the_rate_per_second": {"r²SCAN": 4.0, "HSE06": 3.4, "DD-PBE0": 3.3, "HISS": 2.2, "HSE06, relaxed": 3.4}, "range_in_decades": 1.8, "H's_rate_over_D's": 1.5}, "400 °C": {"prefactor_THz": 120.0, "log10_of_the_rate_per_second": {"r²SCAN": 6.2, "HSE06": 5.7, "DD-PBE0": 5.6, "HISS": 4.8, "HSE06, relaxed": 5.8}, "range_in_decades": 1.4, "H's_rate_over_D's": 1.4}}}]}], "note_on_the_runs": "A run of rough relaxations has up to four, with the time of all and the steps of the longest.", "run_times": ["rough r²SCAN relaxations of a search, in our DFT code, 10 runs (169 atoms): 145 to 470 s each on 8 vCPUs (AMD EPYC).", "rough r²SCAN bands, with their saddles and descents, in our DFT code, 64 runs (169 atoms): 113 to 1,951 s each on 8 vCPUs (AMD EPYC, AMD EPYC 9755, Intel Xeon).", "a rough r²SCAN saddle and its descents, in our DFT code (169 atoms): 781 s on 4 vCPUs (Intel Xeon).", "r²SCAN saddle search and single point, in our DFT code, 7 runs (169 atoms): 263 to 1,208 s each on 8 vCPUs (AMD EPYC, AMD EPYC 9755).", "single points in HSE06, DD-PBE0, HISS, with the search for lower states, in our DFT code, 2 runs (169 atoms): 39 s each on one H100.", "HSE06 saddle search and single point, in our DFT code (169 atoms): 51 s on one H100.", "r²SCAN relaxation and single point, in our DFT code, 6 runs (169 atoms): 245 to 305 s each on 8 vCPUs (AMD EPYC, AMD EPYC 9755).", "HSE06 relaxation and single point, in our DFT code (169 atoms): 22 s on one H100.", "the whole cell's rough r²SCAN force constants, by finite differences, in our DFT code, 7 runs (169 atoms): 166 to 216 s each on one H200.", "the whole cell's rough r²SCAN force constants, by finite differences, in our DFT code, 6 runs (169 atoms): 187 to 207 s each on one H100.", "single points in HSE06, DD-PBE0, HISS, with the search for lower states, in our DFT code, 10 runs (169 atoms): 37 to 54 s each on one H200.", "HSE06 saddle search and single point, in our DFT code, 5 runs (169 atoms): 28 to 48 s each on one H200.", "HSE06 relaxation and single point, in our DFT code, 5 runs (169 atoms): 27 to 30 s each on one H200.", "single points in r²SCAN, HSE06, DD-PBE0, HISS, with the search for lower states, in our DFT code, 7 runs (169 atoms): 41 to 60 s each on one H100."]}